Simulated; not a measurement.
{"formula": "SO2Cl2", "space_group": "Fdd2", "property": "effective masses", "method": {"name": "r²SCAN+rVV10 without spin–orbit coupling or phonons, as the bare bands' conductivity masses, averaged over each edge's carriers at 300 K", "program": "The DFT code and BoltzTraP2 26.3.1"}, "notes": ["A carrier's mass is the harmonic mean over directions.", "The distance to the next band is the least at one k-point, among the states within 0.1 eV of the edge.", "Coordinates of k are in the reciprocal axes of the conventional cell.", "The remaining notes are on the crystal's structure and ground state.", "In a crystal of molecules, the gap in r²SCAN+rVV10 was typically 35 to 45% narrower than by G₀W₀ in our tests."], "caution": "Some of these results are doubtful; see the notes after them.", "structure": {"cell": {"a": 9.99, "b": 14.542, "c": 5.701}, "sites": [["S", "8a", 0, 0, 0], ["Cl", "16b", 0.1077, 0.206, 0.4736], ["O", "16b", 0.0512, 0.0781, 0.8792]], "relaxed_in": "r²SCAN+rVV10", "starting_structure": "a calculated one from the Materials Project"}, "values": {"electron_mass_mₑ": 1.8, "electron_masses_by_direction_mₑ": {"along c": 1.2, "along b": 1.9, "along a": 3.1}, "electron_density_of_states_mass_mₑ": 2.3, "effective_density_of_conduction_states_at_300_K_per_cm3": 8.6e+19, "conduction_bottom_at": "Γ", "distance_to_the_next_conduction_band_eV": 0.45, "hole_mass_mₑ": 9.6, "hole_masses_by_direction_mₑ": {"along a": 7.3, "along c": 9.2, "along b": 15}, "hole_density_of_states_mass_mₑ": 15, "effective_density_of_valence_states_at_300_K_per_cm3": 1.5e+21, "valence_top_at": "near k = (0, 0.56, 0)", "distance_to_the_next_valence_band_eV": 0.0}, "ground_state": {"method": "r²SCAN+rVV10", "program": "dft", "energy_above_hull_meV_per_atom": 0, "magnetic_order": "none"}, "notes_on_the_results": {"notes": ["The valence band comes within 0.02 eV of its top at Γ too."], "on_the_method": {"known_error": "We have no test on crystals of molecules or on bands as narrow as its holes', whose masses depend strongly on the functional, and whose real carriers often hop as small polarons."}}, "run_times": {"this_property": ["r²SCAN+rVV10 single point with band energies, 2 runs (10 atoms, 48 k-points): 9 s (bands at 1 k-point) and 18 s (bands at 51 k-points) on 4 vCPUs (AMD EPYC).", "r²SCAN+rVV10 single point with band energies, 4 runs (10 atoms, 48 k-points): from 11 s (bands at 252 k-points) to 14 s (bands at 320 k-points) on 16 vCPUs (AMD EPYC), summing to 51 s.", "BoltzTraP2, band interpolation and Boltzmann transport (10 atoms, 8 bands, 550 irreducible k-points): 8 s on 4 vCPUs (AMD EPYC).", "Together these used 16 vCPU-minutes."]}}